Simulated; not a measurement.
{"material": "amorphous Ge₃₀Te₅₇Se₁₃", "family": "selector and phase-change alloys", "design": {"base": "Te", "second": "Se", "second_percent": 13, "third": "Ge", "third_percent": 30, "fourth": null, "fourth_percent": 0}, "nominal_atomic_percent": {"Ge": 30.0, "Se": 13.0, "Te": 57.0}, "method": "One cell of this glass, which learned potentials quenched from the melt and DFT then relaxed. One cell's values scatter about the glass's. The melts were cooled under a load, which was chosen to bring six trial glasses near their measured densities. So fast a quench leaves more disorder than a real glass has, and the composition may really crystallise or unmix. VASP then calculated the cells in r²SCAN+rVV10 at one k-point, without spin. A learned potential proposes how the ions follow a strain or a field, and directions in which it slides are pinned. That can leave one cell's modulus a fifth too high. The moduli are Voigt's averages, an upper bound. Neighbours are counted within 0.4 Å of the sum of their covalent radii but not across four-membered rings, and their means are over the atoms. The mean bond length averages each kind of bond's median. The formation energy is from the elements' crystals and molecules, with no correction. The electrons' responses are plain r²SCAN's. The spectrum is of independent electrons on a finer mesh, with the empty bands raised by HSE06's shift. Tauc's line is fitted where α is 100,000 to 400,000 per cm. The index is at 1550 nm, from that spectrum alone. The index leaves out the defects' absorption, below the Tauc gap or under 0.25 eV in r²SCAN. A nearly gapless cell's index can be a fifth from the others'.", "check_against_measurements": {"summary": "Against measurements on chalcogenide films and glasses, this method's mean error, and its root-mean-square error in a change, were: density 3% low and 4% (32 cases, and 1 with no value); Young's modulus 14% low and 20% (32 cases); index 7% high and 11% (18 cases); dielectric constant κ 4% high and 24% (8 cases, and 2 with no value); Tauc gap 22% low and 29% (27 cases). Over amorphous materials of all sorts, they were 1% high and 2% for 50 bond lengths, and 1% high and 13% for 53 coordination numbers. Between like materials the Tauc gap did no better than predicting no change. There were too few cases to judge dielectric constant κ. No formation energy or thermal conductivity was compared.", "properties": {"density": {"bar": "met", "least_change_taken_as_resolved": "10%"}, "Young's modulus": {"bar": "missed, with an error in a change of 20%, against a bar of 13% and 44% for predicting no change", "least_change_taken_as_resolved": "22%"}, "refractive index": {"bar": "missed, with an error in a change of 11%, against a bar of 3.5% and 22% for predicting no change", "least_change_taken_as_resolved": "13%"}, "mean bond length": {"bar": "missed, with an error in a change of 2.7% among films, against a bar of 2% and 22% for predicting no change", "least_change_taken_as_resolved": "4%"}, "mean coordination number": {"bar": "missed, with an error in a change of 13% (15% among films), against a bar of 10% and 69% for predicting no change", "least_change_taken_as_resolved": "17%"}}, "failed": {"Tauc gap, between like materials": "an error in a change of 29%, against a bar of 9% and 24% for predicting no change"}}, "atoms_in_the_cell": {"Ge": 30, "Se": 13, "Te": 57}, "density_g_per_cm3": 5.326, "youngs_modulus_gpa": 22.863, "mean_coordination": 2.6, "mean_bond_length_angstrom": 2.626, "formation_energy_ev_per_atom": 0.016, "refractive_index": 4.518, "tauc_gap_ev": 0.405, "bulk_modulus_gpa": 17.796, "shear_modulus_gpa": 8.89, "hse06_gap_between_levels_at_gamma_ev": 0.66, "failures": ["It gave no response to a field. Its ε∞ was very uneven or far too large, as a level in the gap can make it, and is left out."], "structure_from_the_learned_potential": {"cubic_cell_side_angstrom": 14.786, "positions_angstrom": {"Ge": [[8.784, 12.937, 5.18], [11.084, 1.715, 0.98], [2.258, 8.673, 3.949], [4.952, 4.559, 14.005], [8.067, 7.579, 1.806], [2.354, 5.607, 1.923], [8.521, 14.317, 0.66], [1.208, 12.331, 5.613], [13.524, 10.107, 12.311], [10.497, 5.635, 1.901], [13.441, 0.009, 4.297], [7.694, 3.468, 7.453], [9.129, 6.503, 5.215], [11.325, 12.878, 7.299], [0.989, 12.89, 11.346], [6.648, 9.889, 3.471], [12.871, 13.808, 11.588], [3.975, 3.881, 7.345], [7.68, 5.141, 11.271], [12.517, 13.52, 2.325], [3.978, 10.752, 6.52], [0.371, 4.008, 8.1], [10.838, 7.466, 11.675], [10.905, 4.37, 8.932], [13.741, 6.56, 10.266], [5.118, 12.72, 0.95], [1.569, 0.96, 8.63], [8.795, 10.289, 8.512], [2.62, 4.355, 10.654], [4.221, 12.874, 9.27]], "Se": [[14.011, 12.74, 9.737], [3.084, 13.96, 11.072], [0.803, 2.308, 6.573], [2.271, 5.484, 7.897], [13.103, 0.462, 0.792], [9.752, 4.166, 6.491], [8.928, 9.039, 3.495], [1.481, 4.66, 3.909], [1.071, 10.661, 12.193], [12.223, 5.233, 11.488], [0.048, 14.547, 12.738], [9.715, 0.953, 13.975], [9.913, 7.377, 0.293]], "Te": [[11.638, 6.373, 4.109], [3.882, 10.314, 9.575], [1.702, 13.638, 1.257], [8.101, 2.827, 9.957], [13.498, 8.209, 14.085], [6.778, 13.502, 9.656], [11.979, 12.007, 13.306], [5.224, 6.101, 10.601], [4.135, 0.327, 1.308], [7.199, 1.055, 2.265], [11.991, 1.673, 8.535], [6.661, 0.179, 12.015], [4.321, 2.829, 4.999], [7.393, 3.871, 13.605], [0.013, 8.651, 5.24], [9.916, 1.863, 3.314], [10.449, 11.937, 9.713], [7.418, 9.217, 10.589], [1.24, 6.887, 11.329], [12.087, 9.598, 1.233], [1.216, 0.162, 3.816], [12.599, 8.978, 10.073], [10.876, 11.29, 5.263], [6.057, 5.488, 7.533], [7.148, 11.659, 6.988], [13.203, 5.745, 7.714], [1.491, 2.437, 14.779], [7.034, 12.808, 13.848], [10.28, 8.445, 7.254], [12.604, 2.519, 4.478], [14.099, 3.983, 2.349], [11.13, 0.915, 11.021], [14.079, 11.417, 2.166], [3.2, 11.452, 14.492], [5.825, 8.724, 1.257], [0.214, 2.875, 10.416], [3.266, 11.048, 3.907], [5.055, 10.492, 12.138], [13.766, 13.857, 6.726], [10.039, 12.7, 2.084], [9.297, 6.789, 9.438], [5.832, 8.737, 5.762], [6.612, 1.564, 6.001], [8.06, 5.087, 2.668], [6.696, 12.516, 3.29], [3.478, 2.672, 12.849], [1.257, 9.969, 7.323], [1.929, 8.13, 1.467], [4.694, 4.511, 1.776], [4.034, 2.11, 9.196], [3.972, 6.9, 4.849], [3.303, 13.704, 6.902], [0.802, 5.087, 14.66], [11.832, 4.086, 0.218], [9.909, 0.233, 6.695], [4.496, 6.975, 13.167], [9.413, 10.346, 12.181]]}}, "structure_relaxed_by_dft": {"cubic_cell_side_angstrom": 14.839, "positions_angstrom": {"Ge": [[8.851, 12.511, 4.811], [11.064, 1.761, 0.849], [1.911, 8.71, 4.109], [5.152, 4.54, 14.146], [7.917, 7.63, 1.746], [2.214, 5.704, 1.818], [8.507, 14.329, 0.524], [0.918, 12.454, 5.836], [13.606, 10.341, 12.259], [10.422, 5.689, 1.771], [13.28, 0.086, 4.459], [7.825, 3.443, 7.411], [9.071, 6.364, 5.216], [11.175, 12.886, 7.171], [1.163, 12.998, 11.493], [6.455, 9.947, 3.392], [13.107, 14.071, 11.6], [4.087, 3.889, 7.462], [7.973, 5.07, 11.403], [12.428, 13.627, 2.427], [3.708, 10.776, 6.613], [0.575, 4.042, 8.411], [10.992, 7.8, 11.756], [11.535, 4.667, 9.324], [14.029, 6.883, 10.322], [4.981, 12.902, 0.829], [1.68, 0.974, 8.876], [8.965, 10.186, 8.403], [2.896, 4.241, 10.916], [4.28, 12.827, 9.328]], "Se": [[14.283, 12.972, 9.807], [3.316, 13.939, 11.233], [0.894, 2.343, 6.842], [2.491, 5.521, 8.223], [13.126, 0.55, 0.938], [9.828, 4.21, 6.397], [8.739, 9.167, 3.4], [1.375, 4.658, 3.823], [1.144, 10.685, 12.094], [12.61, 5.354, 11.515], [0.195, 14.634, 12.915], [9.879, 0.742, 13.875], [9.753, 7.445, 0.195]], "Te": [[11.546, 6.5, 3.97], [4.075, 10.199, 9.63], [1.567, 13.351, 1.439], [8.169, 2.742, 9.984], [13.566, 8.398, 14.006], [6.867, 13.422, 9.568], [12.02, 12.225, 13.18], [5.522, 6.032, 10.679], [3.81, 0.308, 1.525], [7.189, 1.207, 1.94], [12.171, 2.099, 8.561], [6.918, 0.314, 11.743], [4.35, 2.76, 5.127], [7.604, 3.799, 13.748], [14.58, 8.881, 5.515], [9.692, 1.956, 3.09], [10.456, 12.033, 9.573], [7.599, 9.049, 10.416], [1.435, 7.117, 11.385], [12.026, 9.656, 1.081], [1.03, 14.824, 4.236], [12.678, 9.189, 10.026], [11.197, 11.092, 5.268], [6.205, 5.476, 7.483], [7.233, 11.409, 6.902], [13.526, 5.853, 7.838], [1.696, 2.41, 0.111], [6.921, 12.927, 13.775], [10.472, 8.403, 7.153], [12.595, 2.653, 4.441], [14.157, 3.803, 2.396], [11.224, 0.915, 10.837], [13.972, 11.472, 2.203], [3.085, 11.567, 14.515], [5.625, 8.753, 1.194], [0.424, 2.921, 10.755], [2.894, 11.132, 4.084], [5.012, 10.184, 12.246], [13.468, 14.196, 6.992], [9.995, 12.682, 1.951], [9.559, 6.714, 9.497], [5.656, 8.821, 5.748], [6.6, 1.454, 6.138], [8.01, 5.104, 2.635], [6.388, 12.561, 3.152], [3.788, 2.487, 13.102], [1.353, 9.694, 7.642], [1.497, 8.2, 1.619], [4.675, 4.731, 1.851], [4.205, 2.149, 9.38], [3.705, 6.976, 4.885], [3.153, 13.761, 7.077], [0.865, 5.011, 14.516], [11.677, 4.147, 0.012], [9.649, 14.735, 6.161], [4.749, 6.946, 13.21], [9.399, 10.183, 12.19]]}}, "run_times": ["melt and quench on a learned NEP in LAMMPS, and an anneal on PET-MAD-S 1.6, 6 runs (100 atoms): 653 to 724 s each on 4 vCPUs (Intel Xeon).", "r²SCAN+rVV10 relaxation in VASP, 6 runs (100 atoms): 648 to 2,248 s each on 16 vCPUs (AMD EPYC, Intel Xeon).", "r²SCAN response to a field in VASP, 4 runs (100 atoms): 1,782 to 4,840 s each on 16 vCPUs (AMD EPYC, Intel Xeon).", "r²SCAN+rVV10 force constants in VASP, 4 runs (100 atoms): 585 to 818 s each on 16 vCPUs (AMD EPYC, Intel Xeon).", "r²SCAN+rVV10 elastic constants in VASP, 6 runs (100 atoms): 846 to 1,459 s each on 16 vCPUs (AMD EPYC, Intel Xeon).", "HSE06 levels in VASP, 4 runs (100 atoms): 175 to 241 s each on 16 vCPUs (AMD EPYC, Intel Xeon).", "r²SCAN optical spectrum in VASP, 4 runs (100 atoms): 531 to 990 s each on 16 vCPUs (AMD EPYC, Intel Xeon)."]}